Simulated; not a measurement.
{"formula": "La3MnWO6S3", "space_group": "P6_3/m", "property": "relaxed structure and formation energy", "method": {"name": "r²SCAN", "program": "dft", "known_error": "On oxides and halides in our tests, it missed measured formation enthalpies by 0.07 eV per atom and volumes by 1% on average. Its competing phases and elements may have used any of our builds. Put on one zero, their energies agreed within 0.13 meV per atom in nine of ten, but about one magnetic run in fifty ended in another state."}, "notes": ["A learned potential took the relaxation's first steps, and DFT finished it. No distortion of lower symmetry was looked for, except any that an order of spins or orbitals brings, so the crystal may be unstable against one.", "The values with spin–orbit coupling rest on a further run, with no atom moved and the spins started along c. All the others leave it out.", "The hull is built from a list of measured and predicted phases of these elements, in the same method. Most of those were relaxed by a learned potential and then loosely by DFT, which in a few left the potential's cell as it was.", "In our tests the cohesive energies of 22 transition metals missed by 0.4 eV per atom on average, and a compound carries its elements' errors in proportion.", "Our list of phases has no other structure of this formula, so none was compared.", "Its gap is called direct or indirect in the zone of the magnetic cell, which is twice as large as the crystal's primitive cell and folds its bands.", "r²SCAN can choose the wrong magnetic order, or give one to a crystal that really has none."], "caution": "Some of these results are doubtful; see the notes after them.", "values": {"formation_energy_eV_per_atom": -2.77, "energy_above_hull_meV_per_atom": 0, "cohesive_energy_eV_per_atom": 6.26, "band_gap_eV": 0.4, "gap_is_direct": false, "least_direct_gap_eV": 0.42, "density_g_per_cm3": 6.53, "volume_Å3_per_atom": 15.39, "magnetic_order": "antiferromagnetic", "kind_of_order_is_decided_in_this_method": true, "net_moment_μB_per_formula_unit": 0.0, "formation_energy_with_spin_orbit_eV_per_atom": -2.766, "band_gap_with_spin_orbit_eV": 0.4, "dimensions_of_bonding": 3, "is_polar": false, "nearest_neighbours_Å": {"W–O": 1.93, "Mn–S": 2.41, "La–O": 2.44}, "neighbours": {"La": "6 O (2 at 2.44, 2 at 2.54 and 2 at 2.75 Å) and 4 S (1 at 3.01, 1 at 3.10 and 2 at 3.18 Å)", "Mn": "6 S at 2.41 Å and 2 Mn at 2.78 Å [MnS₆ octahedron]", "W": "6 O at 1.93 Å [WO₆ trigonal prism]", "O": "1 W at 1.93 Å and 3 La (1 at 2.44, 1 at 2.54 and 1 at 2.75 Å)", "S": "2 Mn at 2.41 Å (70° apart) and 4 La (1 at 3.01, 1 at 3.10 and 2 at 3.18 Å)"}, "shortest_distances_of_other_pairs_Å": {"La–W": 3.66, "La–Mn": 3.78}, "lowest_mixture_of_other_formulas": [{"formula": "La2W2O9", "space_group": "P2_1/c", "share_of_atoms": 0.464, "formation_energy_eV_per_atom": -3.036, "structure_is_by_analogy": true}, {"formula": "La2O2S", "space_group": "P-3m1", "share_of_atoms": 0.268, "formation_energy_eV_per_atom": -3.46, "structure_is_from": "the Materials Project"}, {"formula": "LaS2", "space_group": "Pnma", "share_of_atoms": 0.107, "formation_energy_eV_per_atom": -2.15, "structure_is_from": "the Materials Project"}, {"formula": "MnS", "space_group": "F-43m", "share_of_atoms": 0.107, "formation_energy_eV_per_atom": -1.12, "structure_is_from": "the Materials Project"}, {"formula": "MnS2", "space_group": "P-3m1", "share_of_atoms": 0.054, "formation_energy_eV_per_atom": -0.782, "structure_is_by_analogy": true}], "energy_above_that_mixture_meV_per_atom": -41}, "structure": {"cell": {"a": 9.466, "c": 5.554}, "sites": [["La", "6h", 0.4081, 0.0888, 0.25], ["Mn", "2b", 0, 0, 0], ["W", "2c", "1/3", "2/3", 0.25], ["O", "12i", 0.1631, 0.5288, 0.0267], ["S", "6h", 0.0447, 0.8179, 0.25]], "relaxed_in": "r²SCAN", "before_relaxation": {"source": "a calculated one from the Alexandria database", "space_group": "P6_3/m", "cell": {"a": 9.529, "c": 5.625}, "sites": [["La", "6h", 0.4073, 0.0868, 0.25], ["Mn", "2b", 0, 0, 0], ["W", "2c", "1/3", "2/3", 0.25], ["O", "12i", 0.1605, 0.5283, 0.0252], ["S", "6h", 0.0449, 0.814, 0.25]]}}, "notes_on_the_results": {"notes": ["Through its 6 O and 4 S, La shares faces with 4 La and 2 Mn, edges with 4 La and 3 W, and corners with 4 La and 2 Mn. Through its 6 S, Mn shares faces with 6 La and 2 Mn, and corners with 6 La. Through its 6 O, W shares edges with 9 La.", "The formation energy is relative to double hcp La, antiferromagnetic δ-Mn (lower in r²SCAN than its usual form), bcc W, O₂ molecules and orthorhombic S₈.", "The La₂W₂O₉ in the mixture lies 4 meV per atom below a measured form, which is in space group P-1 (COD 1507758).", "The MnS in the mixture lies 45 meV per atom below its usual form, which is in space group Fm-3m (COD 9008675).", "The relaxed crystal is itself among the listed phases, one from the Materials Project, and the Materials Project or the COD lists a sample in its space group.", "Without a U, the gap in r²SCAN of a compound with moments on an open d shell can be several times too narrow."]}, "run_times": {"relaxation_and_ground_state": ["The learned potential PET-OMat, first guess at the structure, which DFT may not use (28 atoms): 9 s on 4 vCPUs (AMD EPYC).", "r²SCAN single point (28 atoms, 45 k-points, spin-polarised): 31 s on 4 vCPUs (AMD EPYC).", "r²SCAN single point, 15 runs (spin-polarised): from 14 s (28 atoms, 175 k-points, light settings) to 4.8 min (56 atoms, 180 k-points) on 16 vCPUs (AMD EPYC), summing to 18 min.", "r²SCAN relaxation, 2 runs (spin-polarised): 37 s (28 atoms, 112 k-points, 7 steps) and 85 s (56 atoms, 24 k-points, 5 steps) on 16 vCPUs (AMD EPYC).", "r²SCAN single point with band energies, 4 runs (56 atoms, spin-polarised): from 53 s (16 k-points, bands at 11 k-points) to 6.7 min (180 k-points, bands at 35 k-points) on 16 vCPUs (AMD EPYC), summing to 20 min.", "r²SCAN+SOC single point with band energies (56 atoms, 16 k-points, bands at 11 k-points): 3.3 min on 16 vCPUs (AMD EPYC).", "Together these used 12 vCPU-hours."]}}